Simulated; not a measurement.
{"formula": "Ag2ZnGa6", "space_group": "C2/m", "property": "orbital make-up of the electronic states", "method": {"name": "r²SCAN, with Löwdin's projections of the states", "program": "our DFT code", "known_error": "In our tests on 61 crystals, our DFT code and VASP agreed within 0.05 eV on a centre and 1 point on a share nine times in ten, but another choice of orbitals often changes a share by 10 to 60% of itself, and typically moves a centre by 0.1 eV, or by 0.3 for an early metal's d and 0.7 for a metal's p."}, "notes": ["Our DFT code projects the states on free atoms' orbitals, made orthogonal by Löwdin's method, and our own script averages over energy, so counts and shares are approximate.", "A shell's centre is the mean energy of the middle 80% of its filled states, over all its element's atoms, and its marks are the means around their 10% and 90% points. Its count includes its share of the bonds, so a formally empty shell has one too.", "In our tests against measurement (in arXiv:1505.05245 and arXiv:2007.11150), r²SCAN put the d states of Zn and Cd 1.6 to 3.2 eV too high.", "Energies are from the Fermi level, and states are counted down to −12 eV, or −17 for Zn 3d, Ga 4s and Ga 4p. A shell may have gaps between its marks, so its centre is a mean and needn't be a level. Weight in a distant band can pull a mark far out, and the centre too.", "Densities of states are of both spins, and are converged to about 5%, except beside narrow peaks and in dips. Those at the Fermi level are averaged over about 0.1 eV, so beside a steep edge they take in its tail.", "The rest of the states lies in shells that aren't named, such as most elements' outer s, or in no orbital, as between the atoms. Most metals' empty p shells aren't projected on, so their neighbours' counts and shares take in part of that weight."], "caution": "The crystal's structure or ground state is in some doubt; see the notes after the results.", "structure": {"cell": {"a": 13.441, "b": 2.866, "c": 8.38, "beta": 98.82}, "sites": [["Ag", "4i", 0.4428, 0, 0.2652], ["Zn", "2a", 0, 0, 0], ["Ga", "4i", 0.1162, 0, 0.3224], ["Ga", "4i", 0.2066, 0, 0.633], ["Ga", "4i", 0.3256, 0, 0.9487]], "relaxed_in": "r²SCAN", "starting_structure": "a calculated one from the Alexandria database"}, "values": {"filled_shells": {"Ag 4d": {"electrons_per_atom": 9.8, "centre_eV": -5.28, "lower_mark_eV": -6.4, "upper_mark_eV": -4.1}, "Zn 3d": {"electrons_per_atom": 10.0, "centre_eV": -7.89, "lower_mark_eV": -8.2, "upper_mark_eV": -7.3}, "Ga 4s": {"electrons_per_atom": 1.2, "centre_eV": -5.83, "lower_mark_eV": -10.3, "upper_mark_eV": -1.3}, "Ga 4p": {"electrons_per_atom": 2.1, "centre_eV": -4.09, "lower_mark_eV": -9.0, "upper_mark_eV": -0.7}}, "states_at_the_fermi_level_per_eV_per_atom": 0.24, "mean_states_per_eV_per_atom_in_ranges_from_the_fermi_level": {"−1.5 to 0 eV": 0.33, "−0.3 to 0 eV": 0.29, "0 to 0.3 eV": 0.25, "0 to 1.5 eV": 0.31}, "shares_at_the_fermi_level_percent": {"Ga 4p": 64, "Ga 4s": 20, "Ag 4d": 4, "the rest": 12}, "states_at_the_fermi_level_per_eV_per_atom_of_its_element": {"Ag 4d": 0.041, "Zn 3d": 0.007, "Ga 4s": 0.071, "Ga 4p": 0.23}}, "ground_state": {"method": "r²SCAN", "program": "our DFT code", "energy_above_hull_meV_per_atom": 94, "magnetic_order": "none"}, "notes_on_the_results": {"notes": ["Within 1.5 eV of the Fermi level the density of states, per eV and atom and averaged over about 0.1 eV, is highest (0.38) at −1.30 eV. Within 1.5 eV of the Fermi level it is lowest (0.24) at the Fermi level.", "The remaining notes are on the crystal's structure and ground state.", "The crystal's relaxation moved far from the starting structure."]}, "run_times": {"this_property": ["Our DFT code, r²SCAN single point with density of states (9 atoms, 845 k-points, 4,232-point k-mesh for the density of states): 72 s on 16 vCPUs (AMD EPYC)."]}}